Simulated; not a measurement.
{"formula": "Ni3Rh2Pt3", "space_group": "Immm", "property": "magnetocrystalline anisotropy and orbital moments", "method": {"name": "r²SCAN with spin–orbit coupling, in the projected form, by second variation, summed by tetrahedra", "program": "dft", "known_error": "On 20 ferromagnetic metals in our tests, given their measured structures and orders, it had the measured easy direction for 16 and the anisotropy constant within a factor of two for 10, but another order can reverse its sign. r²SCAN has no unique form for spins that can tilt. On 60 random magnets with small cells, in the DFT code but with smearing, older PAW data and coarser k-meshes, the spin–orbit part in its multicollinear form, which we trust less, differed from the projected form's by a median of 21%, and had the other sign for 6. In the projected form, second variation came within 10% of self-consistent runs for 56 of the 58 of those that had both."}, "notes": ["The anisotropy field is 2K/M, the magnetic hardness is √(K/μ₀M²), and the bound on the energy product is for a coercivity as large as that field.", "With so heavy an element, second variation can be a third off a self-consistent result.", "The anisotropy is for 0 K, and includes the dipolar energy. We haven't tested the orbital moments against measurements.", "An element's sites are numbered as they come in the structure.", "The remaining notes are on the crystal's structure and ground state.", "The magnetic orders were compared without spin–orbit coupling, which is strong on Rh, and can change which is lowest.", "r²SCAN can give a metal moments that are too large, or that the real one lacks, and can choose the wrong order."], "structure": {"cell": {"a": 3.682, "b": 3.793, "c": 15.317}, "sites": [["Ni", "2a", 0, 0, 0], ["Ni", "4j", 0.5, 0, 0.3744], ["Rh", "4i", 0, 0, 0.2517], ["Pt", "2c", 0.5, 0.5, 0], ["Pt", "4j", 0.5, 0, 0.1234]], "relaxed_in": "r²SCAN", "starting_structure": "a calculated one from the Alexandria database"}, "values": {"anisotropy_constant_MJ_per_m3": 1.74, "anisotropy_energy_meV_per_magnetic_atom": 0.23, "easy_axis": "a", "hard_axis": "c", "direction_is_clear_of_the_k_point_error": true, "anisotropy_field_T": 6.9, "magnetic_hardness_parameter": 2.35, "bound_on_the_energy_product_kJ_per_m3": 79, "spin_magnetisation_T": 0.63, "orbital_moments_μB": {"spins along a": {"Ni1": 0.046, "Ni2": 0.048, "Rh": 0.06, "Pt1": 0.079, "Pt2": 0.081}, "spins along b": {"Ni1": 0.008, "Ni2": 0.031, "Rh": 0.058, "Pt1": 0.109, "Pt2": 0.105}}}, "ground_state": {"method": "r²SCAN", "program": "dft", "energy_above_hull_meV_per_atom": 21, "magnetic_order": "ferromagnetic"}, "notes_on_the_results": {"notes": ["Spin–orbit coupling is added to the collinear state by second variation. In r²SCAN the spin moments within atomic spheres are Ni1 1.03, Ni2 1.05, Rh 0.91, Pt1 0.33, Pt2 0.40 μB. The magnetic atoms are taken to be those of Ni1, Ni2 and Rh.", "The easiest direction is a. Spins along b cost 0.232 meV per magnetic atom more, and along c, the hardest, 0.484. The barrier between the first two is K = 1.74 MJ/m³, to within about 0.13 from the k-points and how they are summed.", "In meV per magnetic atom, the energy along b less that along a is made of +0.264 from spin–orbit coupling in second variation with smearing, −0.032 from removing the smearing and −0.001 from the dipolar fields between the atoms (without a sample's shape). Half the change in each element's spin–orbit energy is Ni +0.154, Rh +0.186, Pt −0.091. That splits what two elements cause together equally between them, and would add up to the first part if second order were exact.", "Orbital moments are means over a site's atoms, projected on orthogonalised (Löwdin) atomic orbitals, in second variation, and positive where parallel to the atom's spin.", "The dipolar part is summed over the spin density of the run without spin–orbit coupling. It leaves out each atom's field on itself, taking an atom to be all the points that lie nearest to it.", "In its projected form, r²SCAN sees the spin density only along the direction that is being tested, so a tilt of the spins away from that direction has no exchange field.", "The finest k-mesh has 12,960 points. The directions' energies are summed on it by tetrahedra, which have no smearing but converge more slowly with the k-mesh. The density, the spin and orbital moments and the elements' shares have a Gaussian smearing of 0.1 eV. The PAW data and the cutoff, of 627 eV, are the defaults of the DFT code."]}, "run_times": {"this_property": ["r²SCAN single point (8 atoms, 480 k-points, spin-polarised): 44 s on 4 vCPUs (Intel Xeon).", "NumPy and SciPy, dipolar sum over the spin density: 5 s on 4 vCPUs (Intel Xeon).", "r²SCAN single point with force-theorem magnetic anisotropy, continued from the converged state, 2 runs (8 atoms, 480 k-points, spin-polarised): 7.2 min (3,840-point k-mesh for the non-self-consistent bands) and 17 min (12,960-point k-mesh for the non-self-consistent bands) on 4 vCPUs (Intel Xeon).", "Together these used 1.7 vCPU-hours."]}}